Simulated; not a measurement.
{"material": "amorphous Ge₇₂Si₁₅Bi₁₃ oxide", "nominal_atomic_percent": {"Bi": 4.43, "Ge": 24.53, "O": 65.93, "Si": 5.11}, "how_its_cells_were_made": "The learned potential PET-MAD-S 1.6 cooled 6 melts of about 98 atoms (starting temperature 3500 to 4100 K) at 76 to 91 K/ps, with its pressure corrected to DFT's, to 45% of their starting temperature, and then to 300 K in a few ps. VASP, in r²SCAN+rVV10 without spin, then relaxed each glass's atoms and volume at 0 K. Springs kept the hot anions from pairing. So fast a quench leaves more disorder than a real glass has, and the composition may really crystallise or unmix.", "cell": "Number 4 of 6. One cell's values scatter about the glass's.", "atoms_in_the_cell": {"Bi": 6, "Ge": 24, "O": 67, "Si": 5}, "structure": {"method": "A learned potential's quench, last relaxed in r²SCAN+rVV10 by our DFT code.", "cubic_cell_side_angstrom": 11.503, "positions_angstrom": {"Bi": [[9.35, 4.39, 0.96], [6.24, 4.0, 5.85], [4.43, 10.14, 8.3], [2.67, 9.45, 2.31], [6.9, 10.96, 5.11], [2.16, 6.66, 4.53]], "Ge": [[8.51, 2.91, 9.12], [0.1, 1.43, 2.82], [0.38, 5.33, 10.18], [2.02, 7.64, 11.33], [9.85, 10.0, 8.31], [3.34, 5.45, 7.34], [4.27, 2.27, 10.45], [4.59, 0.92, 2.23], [5.57, 7.29, 8.04], [6.27, 1.18, 8.56], [1.2, 3.24, 8.04], [5.96, 4.8, 11.28], [9.36, 1.1, 6.7], [6.65, 0.32, 0.14], [7.35, 9.13, 10.19], [11.22, 3.17, 5.2], [1.02, 10.3, 9.78], [3.86, 1.12, 5.35], [1.83, 0.3, 6.98], [0.39, 10.08, 4.62], [6.19, 3.4, 2.61], [8.4, 0.91, 2.54], [4.81, 7.43, 1.2], [8.94, 8.47, 4.11]], "O": [[1.37, 8.06, 1.4], [9.07, 6.72, 4.28], [7.8, 1.25, 5.99], [0.42, 3.7, 9.54], [1.31, 8.61, 10.06], [10.87, 10.74, 9.54], [1.75, 8.93, 4.23], [2.15, 6.52, 6.6], [0.55, 3.9, 6.54], [4.21, 0.24, 3.87], [4.44, 5.09, 6.03], [9.92, 1.79, 2.62], [3.02, 0.55, 1.55], [8.47, 8.45, 11.31], [8.77, 4.48, 8.34], [8.7, 8.6, 2.39], [10.71, 5.54, 11.41], [2.19, 1.55, 5.65], [6.79, 3.8, 0.98], [4.53, 1.34, 8.99], [9.61, 1.84, 8.27], [8.24, 0.56, 0.84], [0.18, 6.15, 4.37], [4.89, 5.74, 0.78], [0.55, 11.28, 3.3], [8.46, 11.12, 3.68], [6.38, 8.11, 1.25], [4.89, 3.87, 10.26], [7.27, 2.12, 3.14], [10.63, 1.59, 5.59], [5.92, 11.36, 1.85], [2.79, 3.99, 8.13], [6.21, 10.3, 10.83], [0.65, 2.83, 3.74], [0.1, 6.3, 8.78], [10.72, 8.58, 7.83], [8.99, 6.96, 8.9], [5.06, 8.57, 6.98], [2.6, 2.15, 10.93], [4.6, 2.66, 2.53], [10.17, 6.34, 6.6], [7.24, 1.07, 10.03], [1.9, 5.96, 10.86], [6.17, 4.62, 3.8], [8.23, 9.82, 8.88], [6.1, 8.08, 9.52], [10.54, 9.05, 4.54], [0.71, 1.68, 1.2], [1.19, 1.5, 8.12], [2.06, 10.63, 8.41], [8.85, 3.22, 10.77], [6.17, 11.23, 7.61], [5.19, 1.44, 0.2], [8.2, 6.16, 1.22], [1.59, 11.15, 11.19], [3.6, 11.27, 6.59], [4.0, 7.8, 2.7], [0.7, 10.71, 6.19], [6.92, 2.76, 8.2], [3.72, 8.2, 0.01], [9.92, 4.31, 4.88], [7.76, 9.02, 5.25], [9.6, 10.89, 6.85], [5.14, 2.16, 5.79], [4.2, 6.35, 8.59], [6.84, 6.14, 7.6], [7.1, 5.53, 10.19]], "Si": [[7.92, 5.76, 8.79], [7.99, 7.74, 1.21], [10.39, 7.02, 8.02], [1.96, 1.04, 0.42], [10.23, 5.92, 5.05]]}}, "density": {"method": "The volume that VASP's r²SCAN+rVV10 gave after the learned potential's quench.", "known_error": "It was 4% from the measured density (root mean square) in 45 oxide glasses and dense films.", "g_per_cm3": 4.59}, "thermal_conductivity": {"method": "Calculated by the harmonic theory of Allen and Feldman, in r²SCAN+rVV10 without spin, by our plane-wave PAW DFT code. That relaxed the cell's atoms again at its volume, to 0.003 eV/Å, and found its force constants by perturbation theory, at 500 eV and Γ. They were interpolated to 4×4×4 wavevectors, with the long-ranged forces of the Born charges. A mode's diffusivity sums its couplings to the others by the heat flux, and we gave that sum's delta function a Gaussian's standard deviation of 1.1 meV, which is four spacings of the lower half of the modes. The modes have Bose–Einstein statistics, and the structure is frozen at every temperature. Anharmonicity, the long free paths of sound waves, any electrons' heat and a film's interfaces are left out.", "known_error": "It usually reads low, and it failed its check on films. For about 55 bulk oxide glasses at room temperature, it gave a median 0.8 of the measured value, and 0.65 to 1.1 for eight in ten. About a quarter of those were measured as diffusivities, which we multiplied by our own heat capacities. For 19 oxide and nitride films the median was 0.8 too, but that range was 0.5 to 1.6, and it predicted the changes between one laboratory's films no better than assuming none. In–Zn and In–Ga–Zn oxides read 0.45 to 0.75, and no oxide of Hf or Zr could be checked. Other temperatures are nearly unchecked, and the cold values can be much lower still, as Si₃N₄'s was at 100 K.", "at_300_k_w_per_m_k": 0.53, "along_x_y_and_z_at_300_k_w_per_m_k": [0.522, 0.536, 0.533], "by_temperature_w_per_m_k": {"100 K": 0.331, "150 K": 0.417, "200 K": 0.469, "250 K": 0.505, "300 K": 0.53, "400 K": 0.564, "500 K": 0.584, "600 K": 0.597}}, "dielectric_response": {"method": "Perturbation theory in r²SCAN+rVV10 by our DFT code, on a shifted 2×2×2 mesh, with the ions' part from the harmonic modes at Γ. One soft mode can dominate that part in a cell.", "known_error": "These weren't themselves checked against measurements. In 356 oxide cells both constants were a median 2% above those of a method in VASP, whose static constant erred by about 25% against measured oxides. That one was 1.6 to 1.8 times too high for five of nine films with much La or Zr, and only 0.4 to 0.6 of the four highest measured constants, those of Nb₂O₅, SrTa₂O₆, LaLuO₃ and a bismuth borate.", "electronic_dielectric_constant": 3.03, "static_dielectric_constant": 9.08, "mean_born_charges_e": {"Bi": 3.48, "Ge": 3.4, "O": -1.79, "Si": 3.5}}, "run_times": ["r²SCAN+rVV10 relaxation, perturbation theory with a field and Allen–Feldman sums in our DFT code (102 atoms): 654 s on 16 vCPUs (AMD EPYC)."]}